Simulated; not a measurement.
{"formula": "Hg3TeO6", "space_group": "Ia-3", "property": "electric field gradients and quadrupole couplings", "method": {"name": "r²SCAN", "program": "dft", "known_error": "These runs use's own PAW data, which differ from the ground state's."}, "notes": ["The gradients are for atoms at rest. Vzz is the tensor's principal value of largest size. A coupling is the size of eQVzz/h, for the isotope's tabulated quadrupole moment Q (Stone, IAEA, INDC(NDS)-0833, 2021). A site's number counts its element's sites in the structure's order.", "Spin–orbit coupling is left out, which can move the gradients at and beside Hg and Te. In our tests it moved some heavy elements' by next to nothing, and Bi's in Bi₂Se₃ by over half.", "We haven't compared a gradient at Hg with measurement, so the known error doesn't cover it.", "The remaining notes are on the crystal's structure and ground state.", "The gap in r²SCAN is typically 20 to 30% too narrow, by our tests."], "caution": "Some of these results are doubtful; see the notes after them.", "values": {"sites": {"Hg": {"Vzz_1e21_V_per_m2": -56.1, "asymmetry": 0.08, "Vzz_axis": "towards a neighbouring O", "isotope": "201Hg", "quadrupole_coupling_size_MHz": 525, "highest_NQR_line_MHz": 263}, "Te1": {"Vzz_1e21_V_per_m2": -2.31, "asymmetry": 0.0}, "Te2": {"Vzz_1e21_V_per_m2": 1.57, "asymmetry": 0.0}, "O1": {"Vzz_1e21_V_per_m2": -11.6, "asymmetry": 0.86, "isotope": "17O", "quadrupole_coupling_size_MHz": 7.16, "highest_NQR_line_MHz": 1.94}, "O2": {"Vzz_1e21_V_per_m2": -11.5, "asymmetry": 0.93, "isotope": "17O", "quadrupole_coupling_size_MHz": 7.11, "highest_NQR_line_MHz": 1.9}}}, "structure": {"cell": {"a": 13.583}, "sites": [["Hg", "48e", 0.0448, 0.1255, 0.7031], ["Te", "8a", 0, 0, 0], ["Te", "8b", 0.25, 0.25, 0.25], ["O", "48e", 0.0029, 0.004, 0.357], ["O", "48e", 0.1068, 0.2469, 0.2538]], "relaxed_in": "r²SCAN", "starting_structure": "a measured one from the Crystallography Open Database"}, "ground_state": {"method": "r²SCAN", "program": "dft", "energy_above_hull_meV_per_atom": 0, "magnetic_order": "none"}, "notes_on_the_results": {"notes": ["Among the atoms of Hg, Vzz lies along 12 different directions.", "Where the asymmetry is near 1, Vzz's sign and axis say little.", "The remaining notes are on the crystal's structure and ground state.", "Learned potentials relaxed some other structures of this formula and put them higher, and DFT didn't calculate them, so one may still be lower."]}, "run_times": {"this_property": ["r²SCAN single point with electric field gradients (80 atoms, 32 k-points): 3.5 min on 4 vCPUs (Intel Xeon)."]}}